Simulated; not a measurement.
{"formula": "ZrMn5Al7", "space_group": "Cm", "property": "altermagnetism and spin splitting", "method": {"name": "r²SCAN", "program": "dft", "known_error": "Its classing of a given order agreed with a second analysis for all 137 antiferromagnets in our tests, so it is as sure as the calculated order and structure."}, "notes": ["The remaining notes are on the crystal's structure and ground state.", "A non-collinear magnetic order, of which none was calculated, may be lower.", "r²SCAN can give a metal moments that are too large, or that the real one lacks, and can choose the wrong order.", "r²SCAN's large moments on Mn made several metals' volumes over 5% too large in our tests."], "structure": {"cell": {"a": 10.091, "b": 8.669, "c": 5.135, "beta": 120.29}, "sites": [["Zr", "2a", 0, 0, 0], ["Mn", "2a", 0.2227, 0, 0.7179], ["Mn", "4b", 0.242, 0.2475, 0.5007], ["Mn", "4b", 0.2453, 0.254, 0.0032], ["Al", "2a", 0.33, 0, 0.3072], ["Al", "2a", 0.6508, 0, 0.6579], ["Al", "2a", 0.7694, 0, 0.277], ["Al", "4b", 0.4921, 0.158, 0.0032], ["Al", "4b", 0.4951, 0.2915, 0.5096]], "relaxed_in": "r²SCAN", "starting_structure": "a calculated one from the Alexandria database"}, "values": {"is_altermagnet": false, "largest_spin_moment_within_a_sphere_μB": 3.03}, "ground_state": {"method": "r²SCAN", "program": "dft", "energy_above_hull_meV_per_atom": 87, "magnetic_order": "antiferromagnetic"}, "notes_on_the_results": {"notes": ["In the calculated order, spins are opposed in all of the Mn1–Mn2 pairs at 2.47 Å and in half of the Mn2–Mn3 pairs at 2.57 Å. An element's sites are numbered as they come in the structure. The real crystal's pattern can be another.", "It isn't an altermagnet, since a translation takes one spin's atoms to the other's, which makes the two spins' bands the same at every k-point. None of the orders that were searched is one.", "The remaining notes are on the crystal's structure and ground state.", "The crystal's relaxation began in space group Imm2 with 13 atoms in the primitive cell, and didn't keep that symmetry."]}}